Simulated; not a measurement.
{"formula": "Ba3B6O11(OH)2", "space_group": "Pc", "property": "electric field gradients and quadrupole couplings", "method": {"name": "r²SCAN", "program": "dft", "known_error": "In our tests on 74 crystals, 83 quadrupole couplings of various elements lay typically 10% from the measured ones, and within 25% four times in five, though small ones can be far off."}, "notes": ["The gradients are for atoms at rest. Vzz is the tensor's principal value of largest size. A coupling is the size of eQVzz/h, for the isotope's tabulated quadrupole moment Q (Stone, IAEA, INDC(NDS)-0833, 2021). A site's number counts its element's sites in the structure's order.", "Our tests had no ²H. Where water or a CH₃, NH₃ or NH₄ group turns, a measured coupling is an average, and can be far smaller.", "The remaining notes are on the crystal's structure and ground state.", "The gap in r²SCAN is typically 20 to 30% too narrow, by our tests."], "caution": "Some of these results are doubtful; see the notes after them.", "structure": {"cell": {"a": 6.97, "b": 7.031, "c": 11.327, "beta": 90.2}, "sites": [["Ba", "2a", 0, 0.1451, 0], ["Ba", "2a", 0.2991, 0.2489, 0.673], ["Ba", "2a", 0.6217, 0.2318, 0.2899], ["H", "2a", 0.6217, 0.0653, 0.5855], ["H", "2a", 0.8641, 0.3762, 0.8223], ["B", "2a", 0.1699, 0.2573, 0.2894], ["B", "2a", 0.3118, 0.4958, 0.9304], ["B", "2a", 0.4893, 0.185, 0.9715], ["B", "2a", 0.6519, 0.4942, 0.0293], ["B", "2a", 0.8049, 0.2598, 0.6633], ["B", "2a", 0.9773, 0.3542, 0.4713], ["O", "2a", 0.0181, 0.2283, 0.3667], ["O", "2a", 0.1398, 0.4782, 0.5], ["O", "2a", 0.2106, 0.1375, 0.2011], ["O", "2a", 0.2852, 0.4189, 0.3098], ["O", "2a", 0.346, 0.2884, 0.9129], ["O", "2a", 0.4758, 0.4167, 0.4868], ["O", "2a", 0.494, 0.0041, 0.4645], ["O", "2a", 0.6261, 0.2838, 0.0374], ["O", "2a", 0.6713, 0.0932, 0.6664], ["O", "2a", 0.702, 0.4391, 0.6474], ["O", "2a", 0.8082, 0.4692, 0.4442], ["O", "2a", 0.9079, 0.2651, 0.7778], ["O", "2a", 0.9426, 0.2223, 0.5685]], "relaxed_in": "r²SCAN", "starting_structure": "a measured one from the Crystallography Open Database"}, "values": {"sites": {"Ba1": {"Vzz_1e21_V_per_m2": 11.9, "asymmetry": 0.68, "isotope": "137Ba", "quadrupole_coupling_size_MHz": 67.8, "highest_NQR_line_MHz": 36.4}, "Ba2": {"Vzz_1e21_V_per_m2": 6.71, "asymmetry": 0.24, "isotope": "137Ba", "quadrupole_coupling_size_MHz": 38.3, "highest_NQR_line_MHz": 19.3}, "Ba3": {"Vzz_1e21_V_per_m2": -8.38, "asymmetry": 0.73, "isotope": "137Ba", "quadrupole_coupling_size_MHz": 47.8, "highest_NQR_line_MHz": 25.9}, "H1": {"Vzz_1e21_V_per_m2": 2.68, "asymmetry": 0.06, "isotope": "2H", "quadrupole_coupling_size_MHz": 0.185, "highest_NQR_line_MHz": 0.142}, "H2": {"Vzz_1e21_V_per_m2": 3.42, "asymmetry": 0.12, "isotope": "2H", "quadrupole_coupling_size_MHz": 0.236, "highest_NQR_line_MHz": 0.184}, "B1": {"Vzz_1e21_V_per_m2": 2.53, "asymmetry": 0.52, "Vzz_axis": "at 89° to its shortest bond (to O)", "isotope": "11B", "quadrupole_coupling_size_MHz": 2.49, "highest_NQR_line_MHz": 1.3}, "B2": {"Vzz_1e21_V_per_m2": -0.58, "asymmetry": 0.33, "Vzz_axis": "at 37° to its shortest bond (to O)", "isotope": "11B", "quadrupole_coupling_size_MHz": 0.567, "highest_NQR_line_MHz": 0.289}, "B3": {"Vzz_1e21_V_per_m2": 2.54, "asymmetry": 0.56, "Vzz_axis": "at 90° to its shortest bond (to O)", "isotope": "11B", "quadrupole_coupling_size_MHz": 2.49, "highest_NQR_line_MHz": 1.31}, "B4": {"Vzz_1e21_V_per_m2": -0.38, "asymmetry": 0.99, "isotope": "11B", "quadrupole_coupling_size_MHz": 0.374, "highest_NQR_line_MHz": 0.216}, "B5": {"Vzz_1e21_V_per_m2": 0.118, "asymmetry": 0.57, "Vzz_axis": "at 87° to its shortest bond (to O)", "isotope": "11B", "quadrupole_coupling_size_MHz": 0.116, "highest_NQR_line_MHz": 0.061}, "B6": {"Vzz_1e21_V_per_m2": 0.4, "asymmetry": 0.5, "Vzz_axis": "at 79° to its shortest bond (to O)", "isotope": "11B", "quadrupole_coupling_size_MHz": 0.396, "highest_NQR_line_MHz": 0.206}, "O1": {"Vzz_1e21_V_per_m2": 7.41, "asymmetry": 0.09, "isotope": "17O", "quadrupole_coupling_size_MHz": 4.59, "highest_NQR_line_MHz": 1.37}, "O2": {"Vzz_1e21_V_per_m2": 8.82, "asymmetry": 0.6, "isotope": "17O", "quadrupole_coupling_size_MHz": 5.46, "highest_NQR_line_MHz": 1.54}, "O3": {"Vzz_1e21_V_per_m2": -6.53, "asymmetry": 0.38, "isotope": "17O", "quadrupole_coupling_size_MHz": 4.04, "highest_NQR_line_MHz": 1.18}, "O4": {"Vzz_1e21_V_per_m2": 8.1, "asymmetry": 0.58, "isotope": "17O", "quadrupole_coupling_size_MHz": 5.01, "highest_NQR_line_MHz": 1.42}, "O5": {"Vzz_1e21_V_per_m2": 7.79, "asymmetry": 0.15, "isotope": "17O", "quadrupole_coupling_size_MHz": 4.82, "highest_NQR_line_MHz": 1.44}, "O6": {"Vzz_1e21_V_per_m2": 9.54, "asymmetry": 0.38, "isotope": "17O", "quadrupole_coupling_size_MHz": 5.9, "highest_NQR_line_MHz": 1.72}, "O7": {"Vzz_1e21_V_per_m2": -5.05, "asymmetry": 0.25, "isotope": "17O", "quadrupole_coupling_size_MHz": 3.13, "highest_NQR_line_MHz": 0.926}, "O8": {"Vzz_1e21_V_per_m2": 7.52, "asymmetry": 0.25, "isotope": "17O", "quadrupole_coupling_size_MHz": 4.65, "highest_NQR_line_MHz": 1.38}, "O9": {"Vzz_1e21_V_per_m2": 10.0, "asymmetry": 0.78, "isotope": "17O", "quadrupole_coupling_size_MHz": 6.19, "highest_NQR_line_MHz": 1.7}, "O10": {"Vzz_1e21_V_per_m2": 8.43, "asymmetry": 0.77, "isotope": "17O", "quadrupole_coupling_size_MHz": 5.22, "highest_NQR_line_MHz": 1.43}, "O11": {"Vzz_1e21_V_per_m2": 8.38, "asymmetry": 0.75, "isotope": "17O", "quadrupole_coupling_size_MHz": 5.18, "highest_NQR_line_MHz": 1.43}, "O12": {"Vzz_1e21_V_per_m2": 10.9, "asymmetry": 0.83, "isotope": "17O", "quadrupole_coupling_size_MHz": 6.77, "highest_NQR_line_MHz": 1.84}, "O13": {"Vzz_1e21_V_per_m2": 8.45, "asymmetry": 0.76, "isotope": "17O", "quadrupole_coupling_size_MHz": 5.23, "highest_NQR_line_MHz": 1.44}}}, "ground_state": {"method": "r²SCAN", "program": "dft", "energy_above_hull_meV_per_atom": 0, "magnetic_order": "none"}, "notes_on_the_results": {"notes": ["By Löwdin's projections, B1's p orbital along the axis of Vzz holds 0.54 electrons, and the two across it 0.63 each on average; B2's p orbital along the axis of Vzz holds 0.61 electrons, and the two across it 0.58 each on average; B3's p orbital along the axis of Vzz holds 0.54 electrons, and the two across it 0.63 each on average. These counts move charge from anions to cations, so they compare only between sites with like neighbours, and to about 0.03 electron. In our tests an imbalance of under 0.2 electron followed the gradient poorly.", "Where the asymmetry is near 1, Vzz's sign and axis say little."]}, "run_times": {"this_property": ["r²SCAN single point with electric field gradients (48 atoms, 72 k-points): 39 s on 16 vCPUs (AMD EPYC).", "r²SCAN single point (48 atoms, 72 k-points): 63 s on 16 vCPUs (AMD EPYC).", "Together these used 27 vCPU-minutes."]}}